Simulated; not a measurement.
{"material": "amorphous Mo₅₅B₁₇Ni₁₇Co₁₁", "nominal_atomic_percent": {"B": 17.0, "Co": 11.0, "Mo": 55.0, "Ni": 17.0}, "how_its_cells_were_made": "The learned potential PET-OMat-S 1.0 cooled 6 melts of about 100 atoms (starting temperature 3700 to 4100 K) at 100 to 110 K/ps, with its pressure corrected to DFT's, to 45% of their starting temperature, and then to 300 K in a few ps. VASP, in r²SCAN at one k-point, with collinear spin from a ferromagnetic start, then relaxed each glass's atoms and volume at 0 K. So fast a quench leaves more disorder than a real glass has, and the composition may really crystallise or unmix.", "cell": "Number 4 of 6. One cell's values scatter about the glass's.", "atoms_in_the_cell": {"B": 17, "Co": 11, "Mo": 55, "Ni": 17}, "structure": {"method": "A learned potential's quench, relaxed in r²SCAN by VASP.", "cubic_cell_side_angstrom": 10.841, "positions_angstrom": {"B": [[8.67, 3.46, 0.63], [2.57, 6.78, 6.77], [5.66, 3.7, 1.39], [9.85, 7.3, 4.99], [4.87, 5.08, 9.1], [10.4, 3.13, 8.73], [4.18, 0.25, 3.47], [1.74, 1.75, 5.71], [8.12, 5.77, 8.75], [2.51, 8.34, 7.81], [9.1, 2.27, 1.83], [6.4, 10.6, 1.32], [10.31, 6.46, 1.0], [3.53, 0.83, 8.57], [5.84, 5.36, 5.38], [1.16, 7.09, 7.74], [6.9, 3.18, 7.16]], "Co": [[4.59, 9.26, 0.74], [0.32, 10.57, 10.47], [1.5, 2.14, 1.77], [8.12, 9.55, 2.14], [6.53, 4.9, 8.0], [5.87, 10.01, 3.37], [3.11, 7.69, 10.6], [3.72, 8.45, 6.14], [10.71, 2.88, 6.36], [7.67, 1.01, 2.41], [0.76, 4.65, 8.09]], "Mo": [[5.36, 7.32, 4.39], [7.79, 8.32, 4.35], [9.75, 0.82, 8.39], [10.7, 4.28, 1.92], [8.07, 2.62, 9.16], [7.19, 7.89, 8.3], [10.48, 2.14, 10.82], [4.95, 4.3, 3.52], [8.21, 1.54, 6.39], [1.52, 3.86, 10.54], [3.74, 2.68, 0.99], [9.83, 6.96, 7.9], [4.84, 6.5, 7.14], [5.64, 1.33, 7.57], [9.79, 4.88, 10.05], [7.3, 10.59, 8.38], [10.45, 0.49, 2.3], [6.93, 4.74, 10.52], [9.13, 9.16, 6.54], [4.04, 5.02, 0.37], [2.54, 9.87, 9.7], [2.46, 4.05, 6.0], [3.32, 3.43, 8.63], [9.02, 4.28, 7.26], [0.8, 6.88, 3.17], [2.82, 6.01, 8.89], [3.0, 6.3, 4.68], [7.85, 6.39, 6.12], [1.09, 8.3, 5.76], [7.42, 3.48, 2.66], [0.44, 5.66, 5.81], [10.06, 8.83, 0.99], [3.68, 6.97, 2.05], [0.48, 9.54, 8.07], [6.19, 9.22, 6.23], [4.69, 9.24, 8.52], [8.19, 0.0, 4.44], [6.35, 8.02, 1.92], [2.52, 10.52, 6.78], [0.71, 2.84, 4.04], [8.52, 0.37, 0.1], [10.73, 0.39, 5.67], [0.58, 7.6, 9.92], [3.4, 8.94, 3.74], [9.46, 4.95, 4.27], [5.47, 7.02, 10.05], [1.74, 0.14, 3.87], [10.36, 9.24, 3.77], [5.07, 0.63, 10.27], [8.39, 7.16, 10.61], [1.28, 1.77, 8.07], [3.48, 2.25, 4.15], [1.68, 8.91, 1.55], [2.38, 4.49, 2.72], [3.05, 0.24, 1.55]], "Ni": [[8.5, 5.38, 1.51], [5.06, 3.72, 6.25], [9.17, 2.32, 4.01], [9.18, 9.22, 9.37], [6.76, 2.25, 0.5], [1.54, 6.11, 0.78], [2.35, 1.42, 10.27], [3.54, 1.86, 6.64], [9.14, 7.17, 2.72], [6.86, 9.34, 10.57], [4.52, 10.83, 5.38], [6.03, 5.74, 1.69], [5.46, 3.08, 9.54], [7.21, 5.82, 3.69], [5.36, 1.45, 2.35], [7.3, 3.88, 5.24], [6.14, 1.79, 4.67]]}}, "density": {"method": "The volume that VASP's r²SCAN gave after the learned potential's quench.", "known_error": "Against 31 measured amorphous metals it was 3% high on average, and its root-mean-square error in a change was 9%.", "g_per_cm3": 9.26}}